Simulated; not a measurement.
{"series": "AlN with n Mg on cation sites and n Ti on cation sites, in a cell of 48 formula units, as a film at +3% strain", "what_changes": "the number n", "about": "These values are gathered from the members' own records, and the series may have further members that aren't given here. A pair of members is compared in the methods that have both. The methods disagree on it if two put it in opposite orders, each by more than any stated margin, and it's otherwise too close to tell if one is within that margin. Signs are counted likewise. A percentage is null where the mean size is within the margin. Agreement between methods doesn't show that they're right.", "quantities": [{"quantity": "the wurtzite phase's gap, in eV", "methods_and_checks": ["DFT, from structures that the learned potential PET-MAD proposed. Each semilocal functional has its own relaxations, and any other method is a single point on those of r²SCAN+rVV10. A film is a bulk cell, strained from its own composition's stress-free wurtzite phase. The gap counts a defect's level. The nearest checks against measurements follow. The HSE06 gap, against AlScN, AlBN, AlYN and ZnMgO films: 12% off on 13 values (mark 10%); the changes are 39% off; 7 of 8 go the right way. This missed our marks."], "members": [{"member": "n = 0 (Al48N48)", "r²SCAN+rVV10": 4.26, "r²SCAN": 4.27, "PBEsol": 3.51, "LDA": 3.8, "HSE06": 4.99, "G₀W₀@r²SCAN": 5.73}, {"member": "n = 4 (Al40Mg4Ti4N48)", "r²SCAN+rVV10": 2.09, "r²SCAN": 2.1, "PBEsol": 1.8, "LDA": 1.77, "HSE06": 3.03}, {"member": "n = 8 (Al32Mg8Ti8N48)", "r²SCAN+rVV10": 1.74, "r²SCAN": 1.76, "PBEsol": 1.48, "LDA": 1.43, "HSE06": 2.67}], "agreement": {"margin": 0.03, "all methods": {"on_each_member's_sign": {"agree": 3, "disagree": 0}, "on_each_pair's_order": {"agree": 3, "disagree": 0}}, "r²SCAN against r²SCAN+rVV10": {"on_each_member's_sign": {"agree": 3, "disagree": 0}, "on_each_pair's_order": {"agree": 3, "disagree": 0}, "mean_difference": 0.0133, "mean_absolute_difference_as_percent_of_the_mean_size": 0.5, "mean_absolute_difference_in_changes_between_members_as_percent_of_their_mean_size": 0.4}, "PBEsol against r²SCAN+rVV10": {"on_each_member's_sign": {"agree": 3, "disagree": 0}, "on_each_pair's_order": {"agree": 3, "disagree": 0}, "mean_difference": -0.433, "mean_absolute_difference_as_percent_of_the_mean_size": 16.1, "mean_absolute_difference_in_changes_between_members_as_percent_of_their_mean_size": 19.4}, "LDA against r²SCAN+rVV10": {"on_each_member's_sign": {"agree": 3, "disagree": 0}, "on_each_pair's_order": {"agree": 3, "disagree": 0}, "mean_difference": -0.363, "mean_absolute_difference_as_percent_of_the_mean_size": 13.5, "mean_absolute_difference_in_changes_between_members_as_percent_of_their_mean_size": 6.0}, "HSE06 against r²SCAN+rVV10": {"on_each_member's_sign": {"agree": 3, "disagree": 0}, "on_each_pair's_order": {"agree": 3, "disagree": 0}, "mean_difference": 0.867, "mean_absolute_difference_as_percent_of_the_mean_size": 32.1, "mean_absolute_difference_in_changes_between_members_as_percent_of_their_mean_size": 8.3}}}, {"quantity": "the barrier to uniform reversal by the layered hexagonal structure, in meV per formula unit", "methods_and_checks": ["DFT, from structures that the learned potential PET-MAD proposed. Each semilocal functional has its own relaxations, and any other method is a single point on those of r²SCAN+rVV10. A film is a bulk cell, strained from its own composition's stress-free wurtzite phase. A barrier is its top over the starting state, so it leaves out the larger climb from any lower structure on the way. Barriers have no measured values. The nearest checks against measurements follow, for r²SCAN+rVV10. The steepest slope of a uniform reversal's energy against its polarisation, in stress-free cells, against alloy films' coercive fields: 4.0 times as large on 9 values (mark 50%). This missed our marks. In clamped AlScN it's 6 times. Films switch by nuclei and moving walls. That slope's relative changes, against those of coercive fields: the changes are 39% off; 12 of 14 go the right way. This met our marks."], "members": [{"member": "n = 0 (Al48N48)", "r²SCAN+rVV10": 212.6, "r²SCAN": 221.2, "PBEsol": 183.5, "LDA": 182.8, "HSE06": 211.9, "RPA@r²SCAN": 219.0}, {"member": "n = 4 (Al40Mg4Ti4N48)", "r²SCAN+rVV10": 121.9, "r²SCAN": 131.1, "PBEsol": 94.9, "LDA": 88.4, "HSE06": 122.3}, {"member": "n = 8 (Al32Mg8Ti8N48)", "r²SCAN+rVV10": 68.3, "r²SCAN": 78.6, "PBEsol": 44.9, "LDA": 34.6, "HSE06": 71.3}], "agreement": {"margin": 2.0, "all methods": {"on_each_member's_sign": {"agree": 3, "disagree": 0}, "on_each_pair's_order": {"agree": 3, "disagree": 0}}, "r²SCAN against r²SCAN+rVV10": {"on_each_member's_sign": {"agree": 3, "disagree": 0}, "on_each_pair's_order": {"agree": 3, "disagree": 0}, "mean_difference": 9.37, "mean_absolute_difference_as_percent_of_the_mean_size": 7.0, "mean_absolute_difference_in_changes_between_members_as_percent_of_their_mean_size": 1.2}, "PBEsol against r²SCAN+rVV10": {"on_each_member's_sign": {"agree": 3, "disagree": 0}, "on_each_pair's_order": {"agree": 3, "disagree": 0}, "mean_difference": -26.5, "mean_absolute_difference_as_percent_of_the_mean_size": 19.7, "mean_absolute_difference_in_changes_between_members_as_percent_of_their_mean_size": 4.0}, "LDA against r²SCAN+rVV10": {"on_each_member's_sign": {"agree": 3, "disagree": 0}, "on_each_pair's_order": {"agree": 3, "disagree": 0}, "mean_difference": -32.3, "mean_absolute_difference_as_percent_of_the_mean_size": 24.1, "mean_absolute_difference_in_changes_between_members_as_percent_of_their_mean_size": 2.7}, "HSE06 against r²SCAN+rVV10": {"on_each_member's_sign": {"agree": 3, "disagree": 0}, "on_each_pair's_order": {"agree": 3, "disagree": 0}, "mean_difference": 0.9, "mean_absolute_difference_as_percent_of_the_mean_size": 1.0, "mean_absolute_difference_in_changes_between_members_as_percent_of_their_mean_size": 2.6}}}, {"quantity": "the barrier on the lowest free path found, in meV per formula unit", "methods_and_checks": ["DFT, from structures that the learned potential PET-MAD proposed. Each semilocal functional has its own relaxations, and any other method is a single point on those of r²SCAN+rVV10. A film is a bulk cell, strained from its own composition's stress-free wurtzite phase. A barrier is its top over the starting state, so it leaves out the larger climb from any lower structure on the way. On a free path the rows of atoms needn't reverse in step, so its barrier depends on the cell's size. The main method is r²SCAN+rVV10. The other methods have only the saddle that is highest in the main one. Barriers have no measured values. The nearest checks against measurements follow, for r²SCAN+rVV10. The steepest slope of a uniform reversal's energy against its polarisation, in stress-free cells, against alloy films' coercive fields: 4.0 times as large on 9 values (mark 50%). This missed our marks. In clamped AlScN it's 6 times. Films switch by nuclei and moving walls. That slope's relative changes, against those of coercive fields: the changes are 39% off; 12 of 14 go the right way. This met our marks."], "members": [{"member": "n = 0 (Al48N48)", "r²SCAN+rVV10": 81.3, "r²SCAN": 78.8, "PBEsol": 78.1, "LDA": 80.9, "HSE06": 79.1}, {"member": "n = 4 (Al40Mg4Ti4N48)", "r²SCAN+rVV10": 66.7, "r²SCAN": 64.9, "PBEsol": 63.0, "LDA": 64.7, "HSE06": 64.7}, {"member": "n = 8 (Al32Mg8Ti8N48)", "note": "Its own record lists a doubt. In PBEsol no saddle was found near the free path's top, so it has no value there.", "r²SCAN+rVV10": 55.0, "r²SCAN": 55.5, "LDA": 37.3, "HSE06": 54.5}], "agreement": {"margin": 2.0, "all methods": {"on_each_member's_sign": {"agree": 3, "disagree": 0}, "on_each_pair's_order": {"agree": 3, "disagree": 0}}, "r²SCAN against r²SCAN+rVV10": {"on_each_member's_sign": {"agree": 3, "disagree": 0}, "on_each_pair's_order": {"agree": 3, "disagree": 0}, "mean_difference": -1.27, "mean_absolute_difference_as_percent_of_the_mean_size": 2.4, "mean_absolute_difference_in_changes_between_members_as_percent_of_their_mean_size": 11.4}, "LDA against r²SCAN+rVV10": {"on_each_member's_sign": {"agree": 3, "disagree": 0}, "on_each_pair's_order": {"agree": 3, "disagree": 0}, "mean_difference": -6.7, "mean_absolute_difference_as_percent_of_the_mean_size": 9.9, "mean_absolute_difference_in_changes_between_members_as_percent_of_their_mean_size": 65.8}, "HSE06 against r²SCAN+rVV10": {"on_each_member's_sign": {"agree": 3, "disagree": 0}, "on_each_pair's_order": {"agree": 3, "disagree": 0}, "mean_difference": -1.57, "mean_absolute_difference_as_percent_of_the_mean_size": 2.3, "mean_absolute_difference_in_changes_between_members_as_percent_of_their_mean_size": 6.5}, "PBEsol against r²SCAN+rVV10": {"on_each_member's_sign": {"agree": 2, "disagree": 0}, "on_each_pair's_order": {"agree": 1, "disagree": 0}, "mean_difference": -3.45, "mean_absolute_difference_as_percent_of_the_mean_size": 4.7, "mean_absolute_difference_in_changes_between_members_as_percent_of_their_mean_size": 3.4}}}, {"quantity": "the polarisation that reverses by the layered hexagonal structure, in μC/cm²", "methods_and_checks": ["DFT, from structures that the learned potential PET-MAD proposed. Each semilocal functional has its own relaxations, and any other method is a single point on those of r²SCAN+rVV10. A film is a bulk cell, strained from its own composition's stress-free wurtzite phase. The nearest checks against measurements follow, for r²SCAN+rVV10. The polarisation, against the remanent one of AlScN, AlBN, AlYN, AlGdN, GaScN and ZnMgO films: 7% off on 15 values (mark 10%); the changes are 37% off; 6 of 6 go the right way. This met our marks."], "members": [{"member": "n = 0 (Al48N48)", "r²SCAN+rVV10": 121.0, "r²SCAN": 120.8, "PBEsol": 119.1, "LDA": 120.9}, {"member": "n = 4 (Al40Mg4Ti4N48)", "r²SCAN+rVV10": 112.7, "r²SCAN": 113.2, "PBEsol": 110.3, "LDA": 111.2}, {"member": "n = 8 (Al32Mg8Ti8N48)", "r²SCAN+rVV10": 105.5, "r²SCAN": 106.6, "PBEsol": 102.4, "LDA": 101.7}], "agreement": {"margin": 0.3, "all methods": {"on_each_member's_sign": {"agree": 3, "disagree": 0}, "on_each_pair's_order": {"agree": 3, "disagree": 0}}, "r²SCAN against r²SCAN+rVV10": {"on_each_member's_sign": {"agree": 3, "disagree": 0}, "on_each_pair's_order": {"agree": 3, "disagree": 0}, "mean_difference": 0.467, "mean_absolute_difference_as_percent_of_the_mean_size": 0.5, "mean_absolute_difference_in_changes_between_members_as_percent_of_their_mean_size": 8.4}, "PBEsol against r²SCAN+rVV10": {"on_each_member's_sign": {"agree": 3, "disagree": 0}, "on_each_pair's_order": {"agree": 3, "disagree": 0}, "mean_difference": -2.47, "mean_absolute_difference_as_percent_of_the_mean_size": 2.2, "mean_absolute_difference_in_changes_between_members_as_percent_of_their_mean_size": 7.7}, "LDA against r²SCAN+rVV10": {"on_each_member's_sign": {"agree": 3, "disagree": 0}, "on_each_pair's_order": {"agree": 3, "disagree": 0}, "mean_difference": -1.8, "mean_absolute_difference_as_percent_of_the_mean_size": 1.6, "mean_absolute_difference_in_changes_between_members_as_percent_of_their_mean_size": 23.9}}}]}